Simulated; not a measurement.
{"formula": "CaMnCoC2", "space_group": "I-4m2", "property": "magnetic ordering temperature, exchange couplings and magnons", "method": {"name": "r²SCAN linear response, with a classical Monte Carlo", "program": "The DFT code and UppASD 6.0.2"}, "notes": ["The spins are turned slightly, with all the electrons free to relax, and the energy is mapped on E = −Σ J e·e over pairs of unit vectors, so a positive J favours parallel spins.", "The Curie–Weiss temperature is much rougher than an ordering temperature, and can have the wrong sign where couplings compete.", "A coupling's neighbours are the number of such pairs that an atom of its first site has, on average.", "The remaining notes are on the crystal's structure and ground state.", "r²SCAN puts the magnetic metals Cr, Fe and Co too low in energy beside many of their compounds, so one that has been made can seem unstable, most of all where that element is among its competing phases.", "r²SCAN can give a metal moments that are too large, or that the real one lacks, and can choose the wrong order."], "caution": "Some of these results are doubtful; see the notes after them.", "values": {"neel_temperature_K": 323, "mean_field_temperature_K": 694, "curie_weiss_temperature_K": 381, "model_keeps_the_order": true, "magnon_bandwidth_meV": 613, "fastest_magnon_speed_km_per_s": null, "mean_spins_with_what_they_induce_μB": {"Mn": 1.83, "Co": 0.43}, "chief_couplings": [{"pair": "Mn–Co", "distance_Å": 2.44, "neighbours": 4, "spins": "opposed", "J_meV": -25.3}, {"pair": "Mn–Co", "distance_Å": 5.45, "neighbours": 8, "spins": "opposed", "J_meV": 2.0}, {"pair": "Mn–Mn", "distance_Å": 3.45, "neighbours": 4, "spins": "parallel", "J_meV": 51.1}, {"pair": "Mn–Mn", "distance_Å": 4.87, "neighbours": 4, "spins": "parallel", "J_meV": -20.4}, {"pair": "Mn–Mn", "distance_Å": 5.59, "neighbours": 8, "spins": "opposed", "J_meV": -1.9}, {"pair": "Co–Co", "distance_Å": 3.45, "neighbours": 4, "spins": "parallel", "J_meV": -7.1}]}, "structure": {"cell": {"a": 3.447, "c": 10.068}, "sites": [["Ca", "2a", 0, 0, 0], ["Mn", "2c", 0, 0.5, 0.25], ["Co", "2d", 0, 0.5, 0.75], ["C", "4e", 0, 0, 0.3374]], "relaxed_in": "r²SCAN", "starting_structure": "a calculated one from the Alexandria database"}, "ground_state": {"method": "r²SCAN", "program": "dft", "energy_above_hull_meV_per_atom": 160, "magnetic_order": "antiferromagnetic", "kind_of_order_is_decided_in_this_method": false}, "notes_on_the_results": {"notes": ["In this calculation it is a metal.", "All of one atom's couplings add up to: Mn +229, Co +63.1 meV. In such a sum each counts as positive where it favours this order. The model fades them out between 12 and 24 Å, and each sum is of the faded ones, though the chief couplings are given whole. In the model, parallel spins lie 81 meV per spin above this order, with the structure held.", "In the model this order is stable against every small turn, so no spiral, canting or other order lies lower.", "In one direction its order has next to no stiffness, since its layers or chains are hardly coupled or since couplings cancel, and a lone layer or chain of such spins never quite orders. So the Monte Carlo's figure is only an estimate: the temperature at which the order spreads across the finite sample that was simulated, or across one of its layers. Whether and where the real crystal orders would depend on its anisotropy and on quantum fluctuations, which are left out. Couplings that oppose this order cancel 43% of those that favour it. The Monte Carlo's figure is sensitive to errors in that share.", "The magnons are from linear spin-wave theory without anisotropy. The long waves' speed in the slowest direction couldn't be settled. The higher magnons would be broadened by the electrons' spin flips.", "The response is on a k-mesh of 980 points, with a smearing of 0.1 eV.", "A metal's distant couplings converge slowly. In our test on 142 metals of up to 16 atoms, by the force theorem, a k-mesh 1.5 times as fine, with the couplings faded out by 36 Å, changed the mean-field temperature by a median 1%. It changed those stiffnesses and magnon speeds that we would give as values by a median 3%, and one in ten by over 14%, and it reversed the order's stability against small turns in 9 of the metals.", "The state that began with all its spins parallel has moments of quite other sizes and reversed spins on Co, and lies 1.3 meV per spin above this order in r²SCAN, which is far less than spins in those directions do in the model. The long magnons' speed rests on that energy, so the model's, 20 km/s, isn't given as a value.", "The remaining notes are on the crystal's structure and ground state.", "The magnetic order is undecided, since the lowest states are too close to rank with confidence."]}, "run_times": {"this_property": ["r²SCAN single point (10 atoms, 128 k-points, spin-polarised, light settings): 10 s on 4 vCPUs (AMD EPYC).", "r²SCAN single point with exchange couplings (10 atoms, 980 k-points, spin-polarised): 8.7 min on 8 vCPUs (Intel Xeon).", "UppASD, classical Heisenberg Monte Carlo temperature scan with the model's ground state and spin waves (4 spins and 3,816 couplings per cell, supercells of some thousands of spins): 18 min on 4 vCPUs (AMD EPYC).", "Together these used 2.4 vCPU-hours."]}}